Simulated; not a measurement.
{"formula": "Na2ZnGe2Se6", "space_group": "I4/mcm", "property": "Bader charges", "method": {"name": "r²SCAN+rVV10, with Bader's analysis of the density", "program": "our DFT code", "known_error": "In our tests on over 100 crystals, our DFT code's and VASP's mean charges of an element differed by 0.01 e in the median, and by about 0.3 e at most, in perchlorates, where our DFT code's match a calculation with all the electrons."}, "notes": ["Sites are numbered by element in the order of the structure's list, and are given only where an element's atoms differ by 0.05 e or more.", "A Bader charge is not an oxidation state: in a salt it's usually smaller, and in an alloy it also counts how the atoms share the space.", "Our own script averages the atoms' charges, and gives any maximum of the density on a bond between two like atoms of a non-metal or metalloid to those atoms.", "The remaining notes are on the crystal's structure and ground state.", "The gap in r²SCAN+rVV10 is typically 20 to 30% too narrow, by our tests."], "values": {"mean_charges_e": {"Na": 0.87, "Zn": 0.83, "Ge": 1.02, "Se": -0.77}, "charges_of_unlike_sites_e": {"Se1": -0.68, "Se2": -0.81}, "mean_basin_volumes_Å3": {"Na": 10.8, "Zn": 14.3, "Ge": 14.8, "Se": 35.4}}, "structure": {"cell": {"a": 7.745, "c": 18.72}, "sites": [["Na", "8f", 0, 0, 0.1163], ["Zn", "4b", 0, 0.5, 0.25], ["Ge", "8g", 0, 0.5, 0.0857], ["Se", "8h", 0.164, 0.664, 0], ["Se", "16l", 0.1691, 0.6691, 0.3379]], "relaxed_in": "r²SCAN+rVV10", "starting_structure": "a measured one from the Crystallography Open Database"}, "ground_state": {"method": "r²SCAN+rVV10", "program": "our DFT code", "energy_above_hull_meV_per_atom": 8, "magnetic_order": "none"}, "run_times": {"this_property": ["Our DFT code, r²SCAN+rVV10 single point with Bader charges (22 atoms, 75 k-points): 19 s on 16 vCPUs (AMD EPYC)."]}}